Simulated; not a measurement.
{"formula": "Sc2MnPdC", "space_group": "P4/mmm", "property": "electric field gradients and quadrupole couplings", "method": {"name": "r²SCAN", "program": "our DFT code", "known_error": "In our tests on 74 crystals, none a known magnet or with a U, 83 quadrupole couplings lay typically 10% from the measured ones, but small ones can be far off, and in four salts with nearly degenerate d orbitals Fe's Mössbauer splittings were mostly 1.6 to 3 times too large."}, "notes": ["The gradients are for atoms at rest. Vzz is the tensor's principal value of largest size. A coupling is the size of eQVzz/h, for the isotope's tabulated quadrupole moment Q (Stone, IAEA, INDC(NDS)-0833, 2021).", "The gradient at Pd is what is left of large parts that cancel. In our repeats of gradients over 0.3 × 10²¹ V/m² that passed our other checks, our DFT code's and VASP's sizes differed by over a quarter at 3 of 36 sites of Pd and 12 of 55 of Pt.", "The gradients are those of the magnetic state, whose order, uneven filling of the orbitals or slight distortion can give a site a gradient or an asymmetry that the structure's symmetry forbids. Where it makes a site's atoms differ, the largest is given. An NQR line leaves out the hyperfine field of that order, which would split it.", "The remaining notes are on the crystal's structure and ground state.", "r²SCAN can give a metal moments that are too large, or that the real one lacks, and can choose the wrong order."], "caution": "Some of these results are doubtful; see the notes after them.", "structure": {"cell": {"a": 4.508, "c": 3.848}, "sites": [["Sc", "2e", 0, 0.5, 0.5], ["Mn", "1a", 0, 0, 0], ["Pd", "1c", 0.5, 0.5, 0], ["C", "1b", 0, 0, 0.5]], "relaxed_in": "r²SCAN", "starting_structure": "a calculated one from the Alexandria database"}, "values": {"sites": {"Sc": {"Vzz_1e21_V_per_m2": -9.35, "asymmetry": 0.24, "Vzz_axis": "at right angles to c (towards a neighbouring C)", "isotope": "45Sc", "quadrupole_coupling_size_MHz": 49.8, "highest_NQR_line_MHz": 10.6}, "Mn": {"Vzz_1e21_V_per_m2": -16.8, "asymmetry": 0.03, "isotope": "55Mn", "quadrupole_coupling_size_MHz": 134, "highest_NQR_line_MHz": 40.2}, "Pd": {"Vzz_1e21_V_per_m2": 6.76, "asymmetry": 0.16, "isotope": "105Pd", "quadrupole_coupling_size_MHz": 108, "highest_NQR_line_MHz": 32.2}, "C": {"Vzz_1e21_V_per_m2": -0.59, "asymmetry": 0.23}}}, "ground_state": {"method": "r²SCAN", "program": "our DFT code", "energy_above_hull_meV_per_atom": 0, "magnetic_order": "antiferromagnetic"}, "notes_on_the_results": {"notes": ["At Mn, Pd and C, a coarser mesh of k-points may change the gradient by up to a quarter, or by 0.04 × 10²¹ V/m² where it is small."]}, "run_times": {"this_property": ["Our DFT code, r²SCAN single point with electric field gradients, 2 runs (10 atoms, spin-polarised): 50 s (1,296 k-points) and 92 s (2,430 k-points) on 16 vCPUs (AMD EPYC)."]}}